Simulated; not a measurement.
{"formula": "KLiSr2Cl6", "space_group": "R3", "property": "refractive index and optical absorption", "method": {"name": "r²SCAN+rVV10 by independent particles, moved to HSE06's gap, without excitons, local fields, phonons or spin–orbit coupling", "program": "dft", "known_error": "In our tests on 54 crystals with direct gaps over 1.2 eV, it missed the refractive index measured below the gap by 3% on average, while Abbe numbers were about a quarter too high, and absorption near the edge was often only half the measured."}, "notes": ["The onsets rest on HSE06's gap, which is too narrow in such halides, and leave out excitons, which lower a real edge and so take back part of that error. In our tests on five, that gap lay from 1.5 eV under the measured edge of absorption to 0.3 above it.", "The remaining notes are on the crystal's structure and ground state.", "The gap of a halide in r²SCAN+rVV10 is typically 25 to 35% too narrow, by our tests."], "structure": {"cell": {"a": 7.221, "c": 19.174}, "sites": [["K", "3a", 0, 0, 0], ["Li", "3a", 0, 0, 0.4855], ["Sr", "3a", 0, 0, 0.2864], ["Sr", "3a", 0, 0, 0.796], ["Cl", "9b", 0.0258, 0.3308, 0.555], ["Cl", "9b", 0.0185, 0.7288, 0.3955]], "relaxed_in": "r²SCAN+rVV10", "starting_structure": "a calculated one from the Alexandria database"}, "values": {"refractive_index_at_long_wavelengths": 1.62, "electronic_permittivity": 2.61, "refractive_index_at_589_nm": 1.63, "refractive_index_at_589_nm_by_polarisation": {"across c": 1.64, "along c": 1.63}, "birefringence_at_long_wavelengths": 0.009, "birefringence_at_589_nm": 0.009, "abbe_number": 48, "onset_of_direct_absorption_at_1_per_μm_eV": 6.84, "onset_above_band_gap_eV": 0.04, "onset_of_direct_absorption_at_10_per_μm_eV": 7.54, "direct_absorption_at_589_nm_per_μm": 0, "efficiency_of_an_ideal_solar_cell_0.5_μm_thick_by_direct_absorption_percent": 0.0}, "ground_state": {"method": "r²SCAN+rVV10", "program": "dft", "energy_above_hull_meV_per_atom": 89, "magnetic_order": "none"}, "notes_on_the_results": {"notes": ["Every transition is moved up by 0.78 eV, which makes the least direct gap 6.80 eV, as in HSE06. That is also its band gap.", "The transition across r²SCAN+rVV10's least direct gap, at Γ, is allowed: its Kane energy 2|p|²/m is 2.18 eV, as a mean over polarisations (0.00 across c and 6.5 along c). Another strong transition lies only 0.05 eV higher, and isn't counted.", "The polarisations' onsets lie close together: their spread, from where one reaches 1 per μm to where all do, is 0.04 eV.", "Up to 14 eV, the mean ε₂, smoothed by 0.1 eV, has a peak of 4.2 at 8.5 eV."]}, "run_times": {"this_property": ["HSE06 single point with band energies (10 atoms, 25 k-points, bands at 3 k-points): 12 s on 16 vCPUs (Intel Xeon).", "r²SCAN+rVV10 single point with independent-particle optics (10 atoms, 4×4×4 k-mesh, 103 bands, k·p interpolation between the k-points): 29 s on 4 vCPUs (Intel Xeon).", "r²SCAN+rVV10 single point with independent-particle optics (10 atoms, 4×4×4 k-mesh, 1 k-point for the optics, 42 empty bands): 30 s on 4 vCPUs (Intel Xeon).", "Together these used 7.1 vCPU-minutes."]}}